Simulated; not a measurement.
{"formula": "TmCoSn", "space_group": "Pnma", "property": "surface energy and work function", "of": {"face": "(1 0 0)", "termination": "Tm, with Co at 0.98 Å beneath it as cut"}, "method": {"name": "r²SCAN on a slab", "program": "our DFT code", "known_error": "In our r²SCAN tests on four faces of Fe and Ni, work functions were 0.25 to 1.0 eV too low, and Fe's mean surface energy matched measurement; other magnets' are untested."}, "notes": ["The slab was started in the crystal's magnetic order, and no other was tried at the face.", "The surface stress is rough: in our test on one face of a metal, it went from 0.8 to 1.9 N/m with the mesh and the thickness.", "The moments are sizes, for each element's outermost atoms, however deep those lie. Each is within a sphere whose radius is about 0.4 of its atom's shortest bond, so a change in that bond at the face changes the value by that alone.", "The cut breaks 17.8 Tm–Co (2.91 to 3.64 Å), 17.8 Tm–Sn (3.14 to 3.24 Å), 5.9 Co–Sn (2.68 Å) and 5.9 Tm–Tm (3.64 Å) bonds per nm², for the two new faces together.", "The slab is bare and stoichiometric. A learned potential (PET-OMat) chose its cut and starting positions, from which r²SCAN relaxed it. A reconstruction may have been missed, and no other thickness was tried.", "The values leave out spin–orbit coupling.", "The remaining notes are on the crystal's structure and ground state.", "Tm is calculated as trivalent, with its 4f electrons held in the core, so their moment and levels are left out. Its PAW file is pslibrary's, regenerated with an added f projector that was set by agreement with VASP.", "r²SCAN puts the magnetic metals Cr, Fe and Co too low in energy beside many of their compounds, so one that has been made can seem unstable, most of all where that element is among its competing phases.", "The ground state's values with spin–orbit coupling are our DFT code's without it, plus the changes that VASP finds in r²SCAN, since our DFT code can't add it with our PAW files that hold 4f electrons in the core.", "r²SCAN can give a metal moments that are too large, or that the real one lacks, and can choose the wrong order."], "caution": "The crystal's structure or ground state is in some doubt; see the notes after the results.", "structure": {"cell": {"a": 7.197, "b": 4.545, "c": 7.403}, "sites": [["Tm", "4c", 0.0227, 0.25, 0.2146], ["Co", "4c", 0.3418, 0.25, 0.9345], ["Sn", "4c", 0.2118, 0.25, 0.6024]], "relaxed_in": "r²SCAN", "starting_structure": "a calculated one from the Materials Project", "slab": {"atoms": 24, "thickness_A": 14.4, "surface_cell": {"a": 4.55, "b": 7.4, "gamma": 90.0}}}, "values": {"surface_energy_J_per_m2": 1.46, "work_function_eV": 2.68, "tensile_surface_stress_averaged_over_directions_N_per_m": 1.0, "outer_atoms_move_out_from_slab_middle_A": {"Tm": -0.27}, "moment_within_spheres_of_topmost_atoms_μB": {"Co": 1.52}, "their_moment_within_spheres_in_the_crystal_μB": {"Co": 1.54}}, "ground_state": {"method": "r²SCAN", "program": "our DFT code", "energy_above_hull_meV_per_atom": 14, "magnetic_order_without_4f_moments": "antiferromagnetic"}, "notes_on_the_results": {"notes": ["The remaining notes are on the crystal's structure and ground state.", "Learned potentials relaxed some other structures of this formula and put them higher, and DFT didn't calculate them, so one may still be lower.", "A non-collinear magnetic order, of which none was calculated, is likely to be lower."]}, "run_times": {"this_property": ["The learned potential PET-OMat, first guess at the structure, which DFT may not use (12 atoms): 9 s on 4 vCPUs (AMD EPYC).", "The learned potential PET-OMat, screening and relaxations of candidate slabs, 3 runs (at most 96 atoms): from 50 s (1 face) to 4.3 min (14 faces) on 16 vCPUs (AMD EPYC), summing to 6.1 min.", "Our DFT code, r²SCAN relaxation in a fixed cell, 3 runs (24 atoms, spin-polarised, cell with vacuum): from 79 s (40 k-points, 5 steps) to 2.8 min (48 k-points, 6 steps) on 16 vCPUs (AMD EPYC), summing to 5.6 min.", "Our DFT code, r²SCAN single point, 6 runs (spin-polarised): from 58 s (12 atoms, 936 k-points) to 5.8 min (24 atoms, 96 k-points, cell with vacuum) on 16 vCPUs (AMD EPYC), summing to 14 min.", "Together these used 6.9 vCPU-hours.", "These runs were for 3 cuts of its faces together."]}}